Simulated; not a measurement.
{"formula": "La2MnGa6", "space_group": "Fm-3m", "property": "optical response and colour of a metal", "method": {"name": "r²SCAN", "program": "dft", "known_error": "In our tests on 21 metals, its reflectance near 633 nm missed the measured one by 4 percentage points in the median, but by 19 to 28 in copper, TiN and AuAl₂, and in an earlier test by 38 in VN."}, "notes": ["The spectrum is that of independent particles, without local fields or spin–orbit coupling. The free electrons' damping isn't calculated, but taken as 0.1 eV. The transitions between bands are smeared by 0.1 eV, and their lifetimes, which would smooth peaks and dips, are left out.", "A reflectance is a flat surface's at normal incidence, and the colour is that of its mirror reflection in daylight. They and ε are means over polarisations. The film is free-standing and has that mean ε, and the sunlight is AM1.5G. The sphere is far smaller than the wavelength, and a value for a range is a mean over photon energy. The dip is the lowest clear local minimum from 390 to 750 nm, and its place is only rough.", "These are the figures of the magnetic order that is given, and can change much with that order. The plasma energy and colour can be far off if the moments are false. r²SCAN misplaces the f levels of La, so the transitions from or to them are unreliable.", "The lowest plasmon is taken as the first energy at which ε₁ rises through zero with an ε₂ under 2, or under 5 if that zero is sharp. The strongest peak of energy loss can lie far higher. Over 8 eV ε₁ often grazes zero, so the plasmon can be many eV wide, and another zero could have counted. Its energy hasn't been tested against measurement.", "The remaining notes are on the crystal's structure and ground state.", "r²SCAN can give a metal moments that are too large, or that the real one lacks, and can choose the wrong order."], "values": {"unscreened_plasma_energy_of_free_electrons_eV": 4.2, "lowest_plasmon_eV": 13.57, "interband_onset_eV": null, "reflectance_percent": {"450 nm": 60, "550 nm": 54, "633 nm": 57, "650 nm": 58}, "permittivity_at_633_nm": {"ε1": -1.7, "ε2": 22}, "dip_in_reflectance": {"wavelength_nm": 570, "reflectance_percent": 53}, "interband_ε2": {"0.5 eV": 41, "0.75 eV": 30, "1 eV": 31, "1.25 eV": 32, "1.5 eV": 29, "2 eV": 21, "3 eV": 13, "5 eV": 10}, "plasmonic_quality_−ε1/ε2_at_633_nm": 0.08, "colour_CIELAB": {"L*": 79, "a*": 2, "b*": -4, "C*": 5}, "sunlight_absorbed_by_an_opaque_piece_percent": 41, "daylight_through_a_10_nm_film_percent": 21, "absorption_of_a_small_sphere_in_water_um2_per_um3": {"400 to 700 nm": 14, "700 to 1350 nm": 4.5}, "mean_interband_ε2_from_800_to_2500_nm": 32}, "structure": {"cell": {"a": 9.03}, "sites": [["La", "8c", 0.25, 0.25, 0.25], ["Mn", "4a", 0, 0, 0], ["Ga", "24e", 0.2877, 0, 0]], "relaxed_in": "r²SCAN", "starting_structure": "a calculated one from the Open Quantum Materials Database"}, "ground_state": {"method": "r²SCAN", "program": "dft", "energy_above_hull_meV_per_atom": 5, "magnetic_order": "ferromagnetic"}, "notes_on_the_results": {"notes": ["The mean ε₁ first rises through zero at 0.85 eV, but with an ε₂ of 33 that is too damped to count as a plasmon. The lowest zero that is sharp, or has little loss, is the plasmon at 13.57 eV.", "The mean ε₂ of the transitions between bands is already over 1 at 0.3 eV, the lowest energy that is looked at, so no onset is given. A clear window, in which it stays under 1 just above the plasmon, is looked for only where the plasmon lies under 5 eV.", "The absorption of a small sphere of it in water has no strong, clear peak between 0.5 and 5 eV, but rises to 52 μm² per μm³ by 5 eV. The sphere's plasmon needs ε₁ near −3.5 and a small ε₂."]}, "run_times": {"this_property": ["r²SCAN single point with independent-particle optics (9 atoms, 8×8×8 k-mesh, 142 bands, k·p interpolation between the k-points, spin-polarised): 92 s on 4 vCPUs (AMD EPYC)."]}}